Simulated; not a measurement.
{"material": "amorphous Ge₂₉Sb₂₀Se₅₁", "nominal_atomic_percent": {"Ge": 29.0, "Sb": 20.0, "Se": 51.0}, "how_its_cells_were_made": "A learned potential (a NEP) cooled 6 melts of about 100 atoms (starting temperature 1200 K) at 0.7 K/ps, under 0.3 GPa, and another, PET-MAD, annealed them. VASP, in r²SCAN+rVV10 without spin, then relaxed each glass's atoms and volume at 0 K. The melts were cooled under a load, which was chosen to bring six trial glasses near their measured densities. So fast a quench leaves more disorder than a real glass has, and the composition may really crystallise or unmix.", "cell": "Number 2 of 6. One cell's values scatter about the glass's.", "atoms_in_the_cell": {"Ge": 29, "Sb": 20, "Se": 51}, "structure": {"method": "A learned potential's quench, last relaxed in r²SCAN+rVV10 by our DFT code.", "cubic_cell_side_angstrom": 14.376, "positions_angstrom": {"Ge": [[6.69, 7.69, 4.89], [0.0, 12.3, 12.99], [1.34, 10.63, 10.83], [5.63, 1.77, 2.57], [13.35, 2.38, 13.29], [1.7, 14.08, 12.3], [3.97, 7.14, 8.72], [6.55, 0.84, 6.25], [12.27, 10.1, 10.67], [5.98, 11.05, 0.5], [6.6, 2.71, 4.67], [8.4, 4.46, 4.5], [8.34, 9.22, 2.16], [9.81, 9.88, 13.61], [13.3, 0.7, 6.17], [2.92, 12.11, 0.68], [11.18, 2.19, 3.86], [10.46, 7.54, 14.21], [12.69, 6.43, 0.32], [9.37, 5.87, 6.33], [10.71, 6.46, 9.59], [9.79, 4.38, 12.42], [1.15, 8.42, 13.46], [3.53, 7.52, 12.21], [2.8, 2.23, 6.08], [0.41, 7.74, 2.65], [13.58, 1.79, 9.69], [13.01, 0.95, 2.64], [8.46, 12.09, 11.1]], "Sb": [[1.29, 4.93, 5.03], [3.48, 4.0, 10.64], [6.89, 6.2, 11.06], [1.24, 7.31, 6.68], [2.22, 4.05, 8.04], [4.04, 13.2, 4.83], [12.04, 9.4, 4.68], [6.74, 2.55, 13.83], [10.5, 0.76, 11.77], [1.6, 4.95, 0.88], [0.54, 9.37, 4.72], [3.84, 5.66, 3.78], [13.82, 5.26, 2.85], [14.37, 11.37, 7.56], [11.92, 9.77, 7.54], [5.06, 13.49, 12.17], [10.47, 12.83, 4.06], [8.55, 12.81, 7.79], [11.8, 6.58, 5.32], [12.92, 7.13, 7.9]], "Se": [[4.89, 8.65, 10.53], [0.27, 0.38, 4.28], [4.88, 3.5, 1.15], [0.62, 12.1, 1.03], [10.32, 12.58, 9.71], [10.13, 4.06, 2.85], [6.42, 8.64, 0.95], [11.77, 4.97, 11.3], [8.29, 0.98, 7.84], [5.46, 4.98, 9.16], [5.17, 5.77, 12.94], [13.41, 8.73, 0.92], [7.89, 9.7, 4.44], [9.31, 0.76, 3.94], [6.86, 0.43, 1.07], [4.83, 3.95, 5.74], [0.16, 1.91, 1.1], [4.4, 0.52, 7.23], [3.55, 0.84, 3.28], [14.21, 8.59, 11.21], [14.16, 4.01, 8.89], [3.85, 10.62, 13.49], [2.23, 6.32, 10.42], [4.33, 7.96, 4.95], [7.45, 7.13, 7.05], [8.64, 13.67, 12.86], [8.66, 6.01, 13.73], [8.09, 9.93, 11.96], [3.41, 14.36, 14.13], [11.68, 11.11, 12.86], [0.32, 5.95, 13.18], [6.64, 13.19, 4.94], [3.12, 13.43, 10.46], [10.21, 2.46, 13.81], [1.02, 1.95, 11.68], [11.79, 13.18, 6.32], [9.88, 4.59, 8.23], [13.74, 12.13, 10.05], [6.65, 12.25, 9.57], [7.06, 6.01, 3.24], [11.96, 13.28, 2.01], [4.23, 11.43, 2.53], [2.0, 10.04, 8.49], [9.24, 11.18, 1.19], [2.59, 7.33, 1.57], [0.5, 0.55, 7.91], [12.07, 2.74, 6.02], [8.01, 3.75, 11.03], [12.57, 14.35, 13.22], [10.08, 7.63, 2.21], [5.53, 1.61, 11.69]]}}, "density": {"method": "The volume that VASP's r²SCAN+rVV10 gave after the learned potential's quench.", "known_error": "It was about 4% under the measured density in 32 chalcogenide glasses and films.", "g_per_cm3": 4.79}, "thermal_conductivity": {"method": "Calculated by the harmonic theory of Allen and Feldman, in r²SCAN+rVV10 without spin, by our plane-wave PAW DFT code. That relaxed the cell's atoms again at its volume, to 0.003 eV/Å, and found its force constants by perturbation theory, at 300 eV and Γ. They were interpolated to 4×4×4 wavevectors, with the long-ranged forces of the Born charges. A mode's diffusivity sums its couplings to the others by the heat flux, and we gave that sum's delta function a Gaussian's standard deviation of 0.39 meV, which is four spacings of the lower half of the modes. The modes have Bose–Einstein statistics, and the structure is frozen at every temperature. Anharmonicity, the long free paths of sound waves, any electrons' heat and a film's interfaces are left out.", "known_error": "It usually reads low, and it failed its check on changes. For about 35 chalcogenide glasses and films at room temperature, it gave a median of about 0.75 of the measured value, and 0.6 to 1.15 for eight in ten. Most bulk selenides read about 0.7, as did Ge₂Sb₂Te₅, the best-measured film, while one laboratory's films and two Te-rich glasses mostly read high. It followed the changes among bulk Ge–Ga–Se glasses, but among like tellurides it did worse than assuming none. Other temperatures are unchecked, and many such glasses soften or crystallise below 600 K.", "at_300_k_w_per_m_k": 0.146, "along_x_y_and_z_at_300_k_w_per_m_k": [0.158, 0.128, 0.151], "by_temperature_w_per_m_k": {"100 K": 0.132, "150 K": 0.14, "200 K": 0.143, "250 K": 0.145, "300 K": 0.146, "400 K": 0.147, "500 K": 0.147, "600 K": 0.147}}, "dielectric_response": {"method": "Perturbation theory in r²SCAN+rVV10 by our DFT code, on one shifted k-point, with the ions' part from the harmonic modes at Γ. One soft mode can dominate that part in a cell.", "known_error": "These weren't checked against measurements, and defect levels in a quenched cell's gap can inflate them. In 99 chalcogenide cells the electronic constant was a median 6% above that of a method in VASP, and the static one 9%. In this cell, the program warned that the k-points may be too few for this response.", "electronic_dielectric_constant": 11.0, "static_dielectric_constant": 26.3, "mean_born_charges_e": {"Ge": 2.08, "Sb": 1.59, "Se": -1.8}}, "run_times": ["r²SCAN+rVV10 relaxation, perturbation theory with a field and Allen–Feldman sums in our DFT code (100 atoms): 967 s on 16 vCPUs (AMD EPYC)."]}